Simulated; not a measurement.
{"formula": "CoInSn", "space_group": "F-43m", "property": "relaxed structure and formation energy", "method": {"name": "r²SCAN", "program": "dft", "known_error": "On magnetic metals in our tests, it missed measured formation enthalpies by 0.08 eV per atom and volumes by 2% on average. Its competing phases and elements may have used any of our builds. Put on one zero, their energies agreed within 0.13 meV per atom in nine of ten, but about one magnetic run in fifty ended in another state."}, "notes": ["A learned potential took the relaxation's first steps, and DFT finished it. No distortion of lower symmetry was looked for, except any that an order of spins or orbitals brings, so the crystal may be unstable against one.", "The values with spin–orbit coupling rest on a further run, with no atom moved and the spins started along c. All the others leave it out.", "The hull is built from a list of measured and predicted phases of these elements, in the same method. Most of those were relaxed by a learned potential and then loosely by DFT, which in a few left the potential's cell as it was.", "In our tests the cohesive energies of 22 transition metals missed by 0.4 eV per atom on average, and a compound carries its elements' errors in proportion.", "The states at the Fermi level are averaged over about 0.1 eV.", "Our list of phases has no other structure of this formula, so none was compared.", "r²SCAN puts the magnetic metals Cr, Fe and Co too low in energy beside many of their compounds, so one that has been made can seem unstable, most of all where that element is among its competing phases. In our tests, the formation energies of CoSb, Co₂P, Zr₂Co, HfCo₂, FeGe, FeSi and Cr₃Si lay about 0.1 to 0.2 eV per atom above measured ones, but those of Pt's alloys with Cr or Fe (CrPt₃, FePt, FePt₃ and Fe₃Pt) lay about as far below. r²SCAN puts grey tin, the reference for Sn, about 0.1 eV per atom too far below white tin, the metal (against the real difference in Mehl et al., arXiv:2010.07168). So a metal's formation energy can be about 0.1 eV too high for each Sn atom, as our fit to measured intermetallics also finds, with a wide scatter. That changes its energy above the hull only where elemental Sn is a competing phase."], "caution": "Some of these results are doubtful; see the notes after them.", "structure": {"cell": {"a": 6.155}, "sites": [["Co", "4a", 0, 0, 0], ["In", "4c", 0.25, 0.25, 0.25], ["Sn", "4d", 0.75, 0.75, 0.75]], "relaxed_in": "r²SCAN", "before_relaxation": {"source": "a calculated one from the Open Quantum Materials Database", "space_group": "F-43m", "cell": {"a": 6.185}, "sites": [["Co", "4a", 0, 0, 0], ["In", "4c", 0.25, 0.25, 0.25], ["Sn", "4d", 0.75, 0.75, 0.75]]}}, "values": {"formation_energy_eV_per_atom": 0.077, "energy_above_hull_meV_per_atom": 82, "cohesive_energy_eV_per_atom": 3.39, "band_gap_eV": 0.0, "states_at_fermi_level_per_eV_per_atom": 0.66, "unenhanced_sommerfeld_coefficient_mJ_per_K2_per_mol_of_atoms": 1.56, "density_g_per_cm3": 8.33, "volume_Å3_per_atom": 19.43, "magnetic_order": "antiferromagnetic", "kind_of_order_is_decided_in_this_method": true, "net_moment_μB_per_formula_unit": 0.0, "formation_energy_with_spin_orbit_eV_per_atom": 0.075, "band_gap_with_spin_orbit_eV": 0.0, "states_at_fermi_level_with_spin_orbit_per_eV_per_atom": 0.67, "dimensions_of_bonding": 3, "is_polar": false, "nearest_neighbours_Å": {"Co–In": 2.67, "Co–Sn": 2.67}, "neighbours": {"Co": "4 Sn at 2.67 Å and 4 In at 2.67 Å", "In": "4 Co at 2.67 Å and 6 Sn at 3.08 Å", "Sn": "4 Co at 2.67 Å and 6 In at 3.08 Å"}, "lowest_mixture_of_other_formulas": [{"formula": "CoIn3", "space_group": "P4_2/mnm", "share_of_atoms": 0.444, "formation_energy_eV_per_atom": -0.011, "structure_is_from": "the Materials Project"}, {"formula": "Sn", "share_of_atoms": 0.333}, {"formula": "Co", "share_of_atoms": 0.222}], "energy_above_that_mixture_meV_per_atom": 82}, "notes_on_the_results": {"notes": ["The formation energy is relative to ferromagnetic fcc Co (lower in r²SCAN than its usual form), tetragonal In and grey Sn.", "Only some starts reach its moments, and DFT often gives such a metal moments that the real one lacks, so this one's may not be real."]}, "run_times": {"relaxation_and_ground_state": ["The learned potential PET-OMat, first guess at the structure, which DFT may not use (3 atoms): 8 s on 4 vCPUs (Intel Xeon).", "r²SCAN single point, 9 runs: from 6 s (3 atoms, 8×8×8 k-mesh, light settings) to 29 s (12 atoms, 128 k-points, spin-polarised, light settings) on 4 vCPUs (Intel Xeon), summing to 1.7 min.", "r²SCAN single point, 2 runs (spin-polarised): 18 s (6 atoms, 2,048 k-points) and 19 s (12 atoms, 1,024 k-points) on 16 vCPUs (AMD EPYC).", "r²SCAN relaxation, 4 runs (3 atoms): from 8 s (9×9×9 k-mesh, 4 steps) to 20 s (16×16×16 k-mesh, 4 steps) on 4 vCPUs (Intel Xeon), summing to 55 s.", "r²SCAN relaxation, 4 runs (spin-polarised, 4 steps): from 7 s (3 atoms, 15×15×15 k-mesh) to 12 s (12 atoms, 200 k-points) on 16 vCPUs (AMD EPYC), summing to 37 s.", "r²SCAN single point with band energies (12 atoms, 1,024 k-points, bands at 112 k-points, spin-polarised): 32 s on 16 vCPUs (AMD EPYC).", "r²SCAN single point with density of states (12 atoms, 75 k-points, 600-point k-mesh for the density of states, spin-polarised): 12 s on 16 vCPUs (AMD EPYC).", "r²SCAN+SOC single point with density of states (12 atoms, 75 k-points, 600-point k-mesh for the density of states): 21 s on 16 vCPUs (AMD EPYC).", "Together these used 48 vCPU-minutes."]}}